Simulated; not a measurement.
{"formula": "Ba2RhTeO6", "space_group": "R-3m", "property": "lattice thermal conductivity", "of": {"temperature_K": 600}, "method": {"name": "the phonons' Boltzmann equation by relaxation times, with three-phonon and isotope scattering, and wave-like tunnelling between branches, on forces from r²SCAN", "program": "The DFT code and phono3py 4.13, with our own scripts for the force constants", "known_error": "In our tests near 300 K, some in PBEsol, crystals that were too anharmonic for this method or had imaginary modes came out at 0.3 to 4 times the measured value."}, "notes": ["The crystal is taken as perfectly ordered, and any mixing of its elements on one kind of site, as in a solid solution, would usually lower the conductivity, and greatly if their masses differ widely.", "An element's sites are numbered in the order in which the structure lists them.", "Wavevectors q are in the reciprocal axes of the conventional cell.", "The values leave out spin–orbit coupling."], "caution": "Some of these results are doubtful; see the notes after them.", "values": {"conductivity_W_per_m_K": null}, "structure": {"cell": {"a": 5.84, "c": 30.12}, "sites": [["Ba", "6c", 0, 0, 0.1207], ["Ba", "6c", 0, 0, 0.2915], ["Rh", "6c", 0, 0, 0.411], ["Te", "3a", 0, 0, 0], ["Te", "3b", 0, 0, 0.5], ["O", "18h", 0.152, 0.848, 0.4604], ["O", "18h", 0.1667, 0.8333, 0.0398]], "relaxed_in": "r²SCAN", "starting_structure": "a calculated one from the Alexandria database"}, "ground_state": {"method": "r²SCAN", "program": "dft", "energy_above_hull_meV_per_atom": 87, "magnetic_order": "none"}, "notes_on_the_results": {"notes": ["The conductivity isn't settled, since the fitted force constants give imaginary phonons, among them a long sound wave of 8i cm⁻¹ at q = (1/12, 0, 1/12) (in the Brillouin zone of R-3m), moving the atoms mostly along c, with 41% of its kinetic energy on Ba (22% on Ba2 and 19% on Ba1), 20% on O (12% on O2), 20% on Te (10% on Te2) and 19% on Rh, which may be the fit's error or a real instability.", "With the imaginary modes simply left out, phono3py gives 1.1 W/(m K) at 600 K, as a mean over directions, with principal values from 1.0 to 1.3. That is by relaxation times and tunnelling, and without four-phonon scattering. It may be far off, and counts as no value. In our test in DFT, five real crystals with modes of up to 110i cm⁻¹ came out at 0.3 to 1.9 times their measured conductivities.", "Its harmonic spectrum, by frozen waves, leaves it unsettled whether any mode is imaginary. The lowest came out at 8i cm⁻¹ at q = (0, 0, 3/4).", "The remaining notes are on the crystal's structure and ground state.", "In our tests on compounds of Rh, Ir, Pd, Pt or Au with oxygen or a halogen, so narrow a gap in r²SCAN was typically 45 to 65% narrower than HSE06's, which may itself be too wide."]}, "run_times": {"this_property": ["Drawing of randomly displaced supercells: 2 s on 4 vCPUs (AMD EPYC).", "r²SCAN single point, 74 runs: from 8 s (60 atoms, 2×2×2 k-mesh) to 68 s (100 atoms, 6 k-points) on 16 vCPUs, summing to 35 min.", "r²SCAN DFPT permittivity and Born charges with their ground state (20 atoms, 81 k-points, 392-point k-mesh for the density and further k-points of its own for the field's response): 1.8 min on 16 vCPUs (Intel Xeon).", "phono3py, harmonic phonons, after a fit of force constants to given forces (20 atoms, 441 q-points): 84 s on 16 vCPUs (Intel Xeon).", "phono3py, phonon Boltzmann transport by relaxation times with three-phonon scattering, after a fit of force constants to given forces (20 atoms, 441 q-points): 4.0 min on 16 vCPUs (Intel Xeon).", "Together these used 11 vCPU-hours."]}}